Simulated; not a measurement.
{"film": "amorphous La₂O₃", "guest": "Ti", "method": "Plane-wave PAW r²SCAN, at Γ and 330 eV, with one added atom in a few amorphous cells. The cells were quenched by a learned potential, or built by bond switching with an assumed chemistry and annealed by one, and then relaxed by DFT.", "no_result": "During the searches the film partly crystallised in every cell, so there is no value for the glass.", "run_times": ["a relaxation of the film alone, in r²SCAN at the searches' cutoff, in the DFT code, 3 runs (105 atoms): 26 to 47 s each on 4 vCPUs (AMD EPYC).", "the guest's starting places, by geometry alone, 3 runs: 5 s each on 4 vCPUs (AMD EPYC 9755).", "relaxations with a learned potential, and not DFT, 30 runs (106 atoms): 3 to 23 s each on one shared H100.", "relaxations at each charge, in r²SCAN at the searches' cutoff, in the DFT code, 3 runs (106 atoms): 135 to 205 s each on one H100.", "further relaxations at one charge, in r²SCAN at the searches' cutoff, in the DFT code, 6 runs (106 atoms): 93 to 285 s each on one H100.", "a stretch of the search for hops, in r²SCAN at the searches' cutoff, in the DFT code, 14 runs (106 atoms): 396 to 3,567 s each on one H100.", "searches for saddles and their ends with a learned potential, and not DFT, 14 runs (106 atoms): 348 to 872 s each on one shared H100.", "saddles from proposed paths, in r²SCAN at the searches' cutoff, in the DFT code, 6 runs (106 atoms): 327 to 572 s each on one H100.", "relaxations at each charge, in r²SCAN at the searches' cutoff, in the DFT code, 5 runs (106 atoms): 298 to 1,111 s each on 4 vCPUs (AMD EPYC, AMD EPYC 9755).", "single points in r²SCAN, with the search for lower states, in the DFT code, 36 runs (105 to 106 atoms): 93 to 1,347 s each on 8 vCPUs (AMD EPYC 9755).", "single points in r²SCAN, then r²SCAN+rVV10, then PBEsol, with the search for lower states, in the DFT code, 18 runs (105 to 106 atoms): 83 to 593 s each on 8 vCPUs (AMD EPYC, AMD EPYC 9755).", "single points in HSE06, then DD-PBE0, with the search for lower states, in the DFT code, 15 runs (106 atoms): 17 to 53 s each on one H100.", "single points in HSE06, then DD-PBE0, with the search for lower states, in the DFT code, 3 runs (105 atoms): 14 to 15 s each on one H200.", "relaxations of the film with the guest taken out, in r²SCAN at the searches' cutoff, in the DFT code, 18 runs (105 atoms): 196 to 1,578 s each on 4 vCPUs (AMD EPYC, AMD EPYC 9755).", "single point with r²SCAN, then the RPA, in the DFT code, 2 runs (106 atoms): 67 to 68 s each on one H100.", "bands that could complete a lower chain, in r²SCAN at the searches' cutoff, in the DFT code, 3 runs (106 atoms): 57 to 109 s each on one H100.", "the free atom in r²SCAN, in the DFT code (1 atoms): 245 s on 8 vCPUs (AMD EPYC).", "the free atom in r²SCAN+rVV10, in the DFT code (1 atoms): 95 s on 8 vCPUs (AMD EPYC).", "the free atom in PBEsol, in the DFT code (1 atoms): 60 s on 8 vCPUs (AMD EPYC).", "the free atom in HSE06, in the DFT code (1 atoms): 80 s on 8 vCPUs (AMD EPYC).", "the free atom in DD-PBE0, in the DFT code (1 atoms): 194 s on 8 vCPUs (AMD EPYC).", "the guest's own crystal, relaxed in r²SCAN, in the DFT code (2 atoms): 14 s on 8 vCPUs (AMD EPYC).", "the guest's own crystal, relaxed in r²SCAN+rVV10, in the DFT code (2 atoms): 18 s on 8 vCPUs (AMD EPYC).", "the guest's own crystal, relaxed in PBEsol, in the DFT code (2 atoms): 10 s on 8 vCPUs (AMD EPYC)."]}